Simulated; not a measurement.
{"formula": "Co10Ge3O16", "space_group": "R-3m", "property": "band gap and magnetic moments under pressure", "method": {"name": "r²SCAN+U (U = 2.3 eV on Co), from cells of slightly less and more volume with the shape and atoms relaxed, at 0 K", "program": "dft", "known_error": "In our tests of r²SCAN on nine mostly stiff crystals without moments, the gap's dE/d ln V was on average 1.0 eV from the measured one and its dE/dP 7 meV per GPa, though a soft crystal's error per GPa can be many times that, and those tests say nothing of a magnet's slopes."}, "notes": ["The remaining notes are on the crystal's structure and ground state.", "In our tests on oxides, the gap in r²SCAN with a U missed measured ones by 0.5 eV on average, and was about as often too wide as too narrow.", "r²SCAN+U can choose the wrong magnetic order, or give one to a crystal that really has none."], "values": {"gap_slope_with_pressure_meV_per_GPa": 23.1, "gap_slope_with_log_volume_eV": -4.22, "least_direct_gap_slope_with_log_volume_eV": -3.81, "log_moment_slope_with_log_volume": 0.07, "hydrostatic_bulk_modulus_GPa": 182}, "structure": {"cell": {"a": 5.961, "c": 28.994}, "sites": [["Co", "3a", 0, 0, 0], ["Co", "9d", 0.5, 0, 0.5], ["Co", "18h", 0.1633, 0.8367, 0.5853], ["Ge", "3b", 0, 0, 0.5], ["Ge", "6c", 0, 0, 0.311], ["O", "6c", 0, 0, 0.1236], ["O", "6c", 0, 0, 0.3727], ["O", "18h", 0.1496, 0.8504, 0.4622], ["O", "18h", 0.1639, 0.8361, 0.7079]], "relaxed_in": "r²SCAN+U (U = 2.3 eV on Co)", "starting_structure": "a measured one from the Crystallography Open Database"}, "ground_state": {"method": "r²SCAN+U", "program": "dft", "energy_above_hull_meV_per_atom": 0, "band_gap_eV": 2.4, "magnetic_order": "ferrimagnetic"}, "notes_on_the_results": {"notes": ["With 2% less and more volume (steps of 0.02 in ln V), and the shape and atoms relaxed, in the same magnetic order, the pressure changes by +3.81 and −3.49 GPa, which is a bulk modulus of 182 GPa. Each 1% of volume changes a by 0.33% and c by 0.34%.", "The r²SCAN+U gap changes by +85 meV when squeezed and by −83 meV when stretched, so dE/d ln V is −4.22 eV and dE/dP is 23.1 meV per GPa.", "The least direct gap changes by +78 meV when squeezed and by −75 meV when stretched, so its dE/d ln V is −3.81 eV and its dE/dP is 20.9 meV per GPa.", "The integral of the spin density's size, which is 1.00 μB per atom, changes by −0.14% when squeezed and by +0.13% when stretched, so d ln m/d ln V is 0.07. The net moment doesn't change."]}, "run_times": {"this_property": ["r²SCAN+U relaxation in a fixed cell, 7 runs (29 atoms, 147 k-points, spin-polarised): from 60 s (1 step) to 2.8 min (4 steps) on 16 vCPUs (AMD EPYC), summing to 12 min.", "r²SCAN+U single point with band energies, 3 runs (29 atoms, 147 k-points, bands at 40 k-points, spin-polarised): 35 to 65 s each on 16 vCPUs (AMD EPYC), summing to 2.6 min.", "Together these used 3.9 vCPU-hours."]}}